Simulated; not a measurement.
{"material": "amorphous Hf₄₈Ba₄₀Ti₁₂ oxide", "nominal_atomic_percent": {"Ba": 15.38, "Hf": 18.46, "O": 61.54, "Ti": 4.62}, "how_its_cells_were_made": "The learned potential PET-MAD-S 1.6 cooled 6 melts of about 100 atoms (starting temperature 4400 to 4500 K) at 97 to 99 K/ps, with its pressure corrected to DFT's, to 45% of their starting temperature, and then to 300 K in a few ps. VASP, in r²SCAN+rVV10 without spin, then relaxed each glass's atoms and volume at 0 K. Springs kept the hot anions from pairing. So fast a quench leaves more disorder than a real glass has, and the composition may really crystallise or unmix.", "cell": "Number 6 of 6. One cell's values scatter about the glass's.", "atoms_in_the_cell": {"Ba": 15, "Hf": 18, "O": 61, "Ti": 5}, "structure": {"method": "A learned potential's quench, last relaxed in r²SCAN+rVV10 by our DFT code.", "cubic_cell_side_angstrom": 11.611, "positions_angstrom": {"Ba": [[4.49, 2.64, 10.74], [5.18, 8.93, 8.82], [8.07, 7.57, 6.14], [0.56, 7.96, 11.04], [2.86, 5.55, 8.85], [9.42, 3.0, 6.17], [6.12, 0.67, 3.54], [0.24, 9.83, 7.37], [1.29, 8.73, 3.68], [2.82, 0.53, 5.81], [2.05, 0.67, 1.93], [1.38, 5.27, 1.62], [7.94, 8.79, 2.15], [8.12, 4.96, 0.26], [5.09, 6.62, 0.55]], "Hf": [[0.95, 2.56, 8.24], [8.66, 8.11, 9.93], [8.86, 1.96, 9.55], [7.1, 5.06, 3.93], [5.43, 3.44, 6.11], [3.99, 6.33, 5.38], [10.86, 11.17, 10.72], [8.55, 10.83, 7.81], [6.56, 5.2, 8.43], [9.42, 0.57, 1.77], [10.29, 4.82, 9.14], [1.9, 4.02, 4.89], [0.11, 6.3, 6.82], [5.97, 1.05, 7.96], [10.35, 6.17, 3.58], [7.03, 11.25, 11.16], [2.52, 11.3, 9.34], [4.4, 3.68, 2.57]], "O": [[2.04, 9.47, 1.4], [9.06, 0.71, 11.28], [2.75, 2.74, 3.61], [5.88, 3.32, 4.12], [8.04, 1.4, 7.74], [8.23, 4.11, 9.11], [8.87, 2.53, 1.79], [3.63, 4.45, 0.91], [4.66, 8.77, 1.95], [11.17, 0.02, 1.05], [9.64, 10.59, 3.17], [5.79, 6.42, 4.55], [0.65, 7.47, 8.22], [7.59, 11.31, 1.51], [7.69, 10.06, 9.74], [1.88, 6.0, 5.88], [7.56, 7.58, 11.48], [1.15, 2.71, 6.2], [6.23, 4.86, 2.14], [9.58, 11.21, 6.07], [2.94, 9.9, 8.1], [9.31, 8.99, 7.95], [0.79, 10.26, 9.92], [7.13, 4.62, 6.12], [10.2, 4.95, 1.78], [8.39, 6.69, 3.57], [4.74, 1.94, 1.74], [9.79, 3.31, 10.87], [10.27, 1.51, 3.71], [6.58, 10.78, 7.42], [3.37, 8.23, 10.9], [7.36, 7.05, 8.63], [9.92, 0.15, 8.99], [10.83, 7.28, 5.23], [5.75, 3.18, 8.08], [0.47, 1.54, 10.41], [6.81, 1.31, 10.04], [4.31, 0.58, 8.86], [3.27, 5.33, 3.67], [5.5, 5.18, 10.04], [0.11, 4.59, 4.01], [9.07, 4.24, 3.98], [5.42, 10.22, 11.35], [1.38, 0.61, 7.94], [3.88, 10.9, 3.71], [9.84, 5.58, 7.32], [6.38, 9.58, 4.13], [3.05, 11.3, 11.33], [10.47, 2.77, 8.48], [9.9, 6.5, 10.18], [4.95, 6.15, 7.26], [2.6, 3.09, 9.07], [0.2, 2.84, 1.58], [3.64, 4.16, 6.02], [3.63, 8.24, 4.91], [11.37, 7.26, 2.35], [0.49, 4.53, 10.72], [0.51, 4.69, 8.04], [5.33, 1.44, 6.07], [0.57, 10.97, 4.75], [10.01, 9.36, 10.99]], "Ti": [[3.58, 9.61, 0.45], [11.51, 2.97, 11.37], [10.47, 11.46, 4.51], [4.69, 9.28, 3.73], [10.19, 3.38, 2.68]]}}, "density": {"method": "The volume that VASP's r²SCAN+rVV10 gave after the learned potential's quench.", "known_error": "It was 4% from the measured density (root mean square) in 45 oxide glasses and dense films.", "g_per_cm3": 6.88}, "thermal_conductivity": {"method": "Calculated by the harmonic theory of Allen and Feldman, in r²SCAN+rVV10 without spin, by our plane-wave PAW DFT code. That relaxed the cell's atoms again at its volume, to 0.003 eV/Å, and found its force constants by perturbation theory, at 500 eV and Γ. They were interpolated to 4×4×4 wavevectors, with the long-ranged forces of the Born charges. A mode's diffusivity sums its couplings to the others by the heat flux, and we gave that sum's delta function a Gaussian's standard deviation of 0.92 meV, which is four spacings of the lower half of the modes. The modes have Bose–Einstein statistics, and the structure is frozen at every temperature. Anharmonicity, the long free paths of sound waves, any electrons' heat and a film's interfaces are left out.", "known_error": "It usually reads low, and it failed its check on films. For about 55 bulk oxide glasses at room temperature, it gave a median 0.8 of the measured value, and 0.65 to 1.1 for eight in ten. About a quarter of those were measured as diffusivities, which we multiplied by our own heat capacities. For 19 oxide and nitride films the median was 0.8 too, but that range was 0.5 to 1.6, and it predicted the changes between one laboratory's films no better than assuming none. In–Zn and In–Ga–Zn oxides read 0.45 to 0.75, and no oxide of Hf or Zr could be checked. Other temperatures are nearly unchecked, and the cold values can be much lower still, as Si₃N₄'s was at 100 K.", "at_300_k_w_per_m_k": 0.571, "along_x_y_and_z_at_300_k_w_per_m_k": [0.577, 0.561, 0.575], "by_temperature_w_per_m_k": {"100 K": 0.323, "150 K": 0.418, "200 K": 0.487, "250 K": 0.536, "300 K": 0.571, "400 K": 0.614, "500 K": 0.638, "600 K": 0.652}}, "dielectric_response": {"method": "Perturbation theory in r²SCAN+rVV10 by our DFT code, on a shifted 2×2×2 mesh, with the ions' part from the harmonic modes at Γ. One soft mode can dominate that part in a cell.", "known_error": "These weren't themselves checked against measurements. In 356 oxide cells both constants were a median 2% above those of a method in VASP, whose static constant erred by about 25% against measured oxides. That one was 1.6 to 1.8 times too high for five of nine films with much La or Zr, and only 0.4 to 0.6 of the four highest measured constants, those of Nb₂O₅, SrTa₂O₆, LaLuO₃ and a bismuth borate.", "electronic_dielectric_constant": 3.82, "static_dielectric_constant": 16.7, "mean_born_charges_e": {"Ba": 2.78, "Hf": 4.59, "O": -2.36, "Ti": 3.98}}, "run_times": ["r²SCAN+rVV10 relaxation, perturbation theory with a field and Allen–Feldman sums in our DFT code (99 atoms): 1,028 s on 16 vCPUs (Intel Xeon)."]}